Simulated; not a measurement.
{"material": "Pbcn FeAl₃Si₂(001) on I-43d Y₂C₃(100)", "family": "joints between two conductors", "design": {"substrate": "Y2C3", "film": "FeAl3Si2", "fit": 1}, "method": "One abrupt interface between two stoichiometric slabs in vacuum, at 0 K, with the film strained to the substrate. Indices are on the axes of each space group's standard setting. Each crystal was relaxed beforehand in r²SCAN+rVV10 in VASP. The learned potential PET-MAD ranked its faces and endings, and with D3 chose the arrangement, and but for magnetic metals and some other magnets set the film's thinning and inner displacements and each slab's far face, which DFT holds as they are. r²SCAN+rVV10 in our DFT code (PAW, 480 eV, dipole correction) relaxed up to 6 Å on each side of the interface, and the same atoms of each slab alone, for up to three pairs of endings. The values are those of the pair with the highest work of separation less the cost of its two cuts, which is the potential's less what the bare slabs gain in DFT.", "check_against_measurements": {"summary": "The works were compared with published values for 30 pairs. The 6 pairs of solid elements, whose values rest on estimated surface energies, were 0.27 J/m² off (root mean square), but the 24 of a metal on a carbide, nitride or boride, mostly measured as liquid drops and then raised by 28% (the median by which the solid metals' calculated surface energies exceed their liquids' measured surface tensions), were 1.3 J/m² too high on average, and their differences hardly beat predicting none (1.15 against 1.26 J/m²). The work functions of 41 faces, nearly all of elements, were 0.31 eV off, and 0.11 eV too low on average. Works between other compounds, and the distance, are unchecked. About a fifth of the library was added after this comparison: most of its magnets, ordered alloys and semimetals, every crystal of over 24 atoms, and those with Pr, Nd or a noble gas.", "properties": {"work of separation": {"bar": "missed, with an error in a change of 1.18 J/m², against a bar of 0.45 and 1.44 for predicting no change", "least_change_taken_as_resolved": "1.45 J/m²"}, "contact potential": {"bar": "missed, with an error in a change of 0.41 eV, against a bar of 0.30 and 0.82 for predicting no change", "least_change_taken_as_resolved": "0.45 eV"}}}, "warnings": ["Nothing tests how far the two crystals would react in time, or whether this interface could be grown. Other faces, endings or oxygen contents can give very different values."], "substrate": {"formula": "Y2C3", "space_group": "I-43d", "lattice_lengths_A": [8.221, 8.221, 8.221], "face": "(100)", "cells_in_the_ending": 1, "outer_planes_before_relaxing": "Y₂C, Y₂C at 1.3 Å, C₄ at 1.7 Å, Y₂C at 2.1 Å", "on_the_relaxed_bare_face": "each element's outermost atom lies at a depth of 0.0 Å for Y and 0.5 Å for C", "bare_work_function_eV": 2.92}, "film": {"formula": "FeAl3Si2", "space_group": "Pbcn", "lattice_lengths_A": [6.012, 6.014, 9.382], "face": "(001)", "cells_in_the_ending": 1, "outer_planes_before_relaxing": "Al₂, Al₂Si₂ at 1.4 Å, Fe₂ at 2.3 Å", "on_the_relaxed_bare_face": "each element's outermost atom lies at a depth of 0.0 Å for Al, 1.7 Å for Si and 2.5 Å for Fe", "note": "The lattice lengths are the unstrained crystal's, and the bare levels the strained film's.", "bare_work_function_eV": 4.71}, "fit": "2 cells of FeAl₃Si₂(001) on 1 of Y₂C₃(100), with [1-10] along [001], in 67.6 Å² and 132 atoms; the film is strained by −3.3% and −3.3% in the plane and +1.8% along its normal", "values": {"work_of_separation_J_per_m2": 2.27, "shortest_distance_across_A": 2.08, "contact_potential_eV": 1.79}, "standard_errors": {}, "definitions": {"work_of_separation_J_per_m2": "The energy to part the interface into two relaxed slabs, with the film still strained.", "shortest_distance_across_A": "The shortest distance between an atom of the substrate and one of the film.", "contact_potential_eV": "The film's work function less the substrate's, on the bare faces that join."}, "search": ["the learned potential PET-MAD, with D3's dispersion, relaxed 128 placings of 9 pairs of endings, and has a work of separation of 2.38 J/m² for this one", "Y₂C₃ ends, before relaxing and in one cell of its face, in Y₂C, Y₂C at 1.3 Å, C₄ at 1.7 Å, Y₂C at 2.1 Å", "FeAl₃Si₂ ends, before relaxing and in one cell of its face, in Al₂, Al₂Si₂ at 1.4 Å, Fe₂ at 2.3 Å"], "other_endings": ["in the same DFT with FeAl₃Si₂ ending in Al, Al₂Si₂ at 1.4 Å, Fe₂ at 2.3 Å (the cut goes through a plane of Al₂, and leaves it partly filled, with Al), which ranks 0.10 J/m² behind: contact potential +1.84 eV and work of separation 2.20 J/m², with a bare work function of 4.76 eV for FeAl₃Si₂ and Al–C nearest across (its joined cell's furthest atom, of C, moved 1.01 Å)", "in the same DFT with Y₂C₃ ending in C₂, Y₂C at 0.4 Å, Y₂C at 1.7 Å, C₄ at 2.1 Å and FeAl₃Si₂ ending in Al₂Si₂, Fe₂ at 1.1 Å, Al₂Si₂ at 2.0 Å, which ranks 0.32 J/m² behind: contact potential +1.33 eV and work of separation 1.97 J/m², with a bare work function of 2.86 eV for Y₂C₃, a bare work function of 4.20 eV for FeAl₃Si₂ and Al–C nearest across (its joined cell's furthest atom, of C, moved 0.41 Å)"], "bonding": "shortest distance across 2.08 Å (Al–C, the film's atom first); contacts within 1.17 times their covalent radii and 0.7 Å of both atoms' shortest: Al–C 3.0 per nm² at 2.08–2.26 Å, Al–Y 16.3 per nm² at 2.94–3.57 Å, Si–Y 3.0 per nm² at 3.42–3.52 Å", "structure": {"cell_A": [[8.221, 0.0, 0.0], [0.0, 8.221, 0.0], [0.0, 0.0, 40.32]], "symbols": "C C C C C Y Y Y Y C C C C C C Y Y Y Y C C C C C C Y Y Y Y C C C C C C Y Y Y Y C C C C C C Y Y Y Y C C C C C C Y Y Y Y C Al Al Si Si Fe Fe Si Si Al Al Al Al Al Al Si Si Fe Fe Si Si Al Al Al Al Al Al Si Si Fe Fe Si Si Al Al Al Al Al Al Si Si Fe Fe Si Si Al Al Al Al Al Al Si Si Fe Fe Si Si Al Al Al Al Al Al Si Si Fe Fe Si Si Al Al Al Al", "substrate_atoms": 60, "positions_from_the_learned_potential_A": [[7.74, 2.02, 7.29], [4.6, 6.19, 7.29], [6.58, 1.66, 6.94], [5.76, 6.55, 6.95], [2.06, 8.21, 7.33], [7.81, 7.75, 7.5], [4.53, 0.47, 7.51], [1.53, 2.49, 8.67], [2.59, 5.74, 8.68], [2.07, 0.01, 8.63], [0.04, 5.83, 9.26], [4.07, 2.39, 9.26], [0.33, 4.6, 8.91], [3.8, 3.62, 8.9], [6.17, 8.22, 9.43], [5.76, 5.79, 9.54], [6.57, 2.43, 9.54], [3.69, 0.43, 10.75], [0.42, 7.8, 10.75], [6.16, 0.0, 10.77], [3.78, 6.13, 10.91], [0.33, 2.08, 10.88], [2.46, 6.27, 11.14], [1.65, 2.01, 11.14], [6.17, 4.11, 11.48], [3.68, 3.69, 11.55], [0.43, 4.52, 11.55], [5.75, 6.58, 12.77], [6.58, 1.64, 12.77], [6.17, 4.11, 12.82], [4.11, 1.69, 13.18], [0.0, 6.53, 13.18], [4.11, 0.36, 13.18], [0.0, 7.86, 13.18], [2.04, 4.11, 13.56], [1.69, 1.63, 13.61], [2.42, 6.58, 13.61], [7.79, 4.52, 14.77], [4.56, 3.68, 14.79], [2.06, 4.07, 14.9], [7.88, 2.08, 15.46], [4.45, 6.12, 15.44], [6.56, 2.12, 15.22], [5.77, 6.19, 15.19], [2.05, 8.2, 15.68], [7.79, 7.81, 15.66], [4.53, 0.4, 15.67], [1.65, 2.45, 16.82], [2.48, 5.75, 16.84], [2.14, 8.22, 17.03], [0.01, 5.76, 17.07], [4.13, 2.46, 17.1], [8.07, 4.51, 17.39], [4.24, 3.71, 17.42], [6.19, 8.21, 17.66], [5.79, 5.79, 17.6], [6.57, 2.45, 17.66], [3.78, 0.41, 18.87], [0.34, 7.87, 18.91], [6.16, 8.12, 19.06], [2.68, 3.97, 33.38], [8.04, 2.72, 33.37], [1.13, 8.07, 33.1], [3.93, 1.16, 33.1], [1.85, 6.03, 32.27], [1.89, 1.88, 32.27], [1.16, 3.92, 31.38], [7.99, 1.2, 31.38], [2.78, 8.01, 31.18], [3.86, 2.81, 31.18], [1.78, 5.93, 29.91], [1.79, 1.82, 29.92], [0.83, 3.85, 28.63], [7.93, 0.87, 28.63], [2.44, 7.96, 28.46], [3.81, 2.48, 28.45], [5.84, 1.77, 27.54], [1.73, 1.77, 27.54], [2.43, 3.85, 26.63], [7.92, 2.48, 26.63], [0.83, 7.97, 26.45], [3.82, 0.87, 26.45], [1.75, 1.86, 25.17], [1.79, 5.89, 25.18], [2.83, 3.89, 23.86], [7.97, 2.84, 23.84], [1.23, 8.02, 23.72], [3.86, 1.3, 23.7], [1.93, 5.97, 22.83], [1.84, 1.96, 22.8], [1.1, 4.02, 21.94], [8.14, 1.07, 21.99], [2.51, 8.12, 21.57], [3.93, 2.66, 21.5], [2.24, 5.75, 20.22], [1.48, 2.24, 20.21], [6.79, 8.08, 33.38], [3.93, 6.83, 33.37], [5.24, 3.96, 33.1], [8.04, 5.27, 33.1], [5.96, 1.92, 32.27], [6.0, 5.99, 32.27], [5.27, 8.03, 31.38], [3.88, 5.31, 31.38], [6.89, 3.9, 31.18], [7.97, 6.92, 31.18], [5.89, 1.82, 29.91], [5.9, 5.93, 29.92], [4.94, 7.96, 28.63], [3.82, 4.98, 28.63], [6.55, 3.85, 28.46], [7.92, 6.59, 28.45], [1.73, 5.88, 27.54], [5.84, 5.88, 27.54], [6.55, 7.96, 26.63], [3.81, 6.59, 26.63], [4.94, 3.85, 26.45], [7.93, 4.98, 26.45], [5.88, 5.94, 25.16], [5.92, 1.82, 25.16], [6.94, 8.0, 23.9], [3.83, 6.93, 23.92], [5.36, 3.92, 23.61], [7.99, 5.32, 23.72], [6.04, 1.88, 22.79], [5.97, 6.06, 22.79], [5.06, 8.14, 22.15], [3.99, 5.22, 21.97], [6.76, 3.99, 21.41], [8.16, 6.69, 21.65], [6.24, 1.45, 20.45], [5.78, 6.52, 20.43]], "relaxed_positions_A": [[7.74, 2.02, 7.29], [4.6, 6.19, 7.29], [6.58, 1.66, 6.94], [5.76, 6.55, 6.95], [2.06, 8.21, 7.33], [7.81, 7.75, 7.5], [4.53, 0.47, 7.51], [1.53, 2.49, 8.67], [2.59, 5.74, 8.68], [2.07, 0.01, 8.63], [0.04, 5.83, 9.26], [4.07, 2.39, 9.26], [0.33, 4.6, 8.91], [3.8, 3.62, 8.9], [6.17, 8.22, 9.43], [5.76, 5.79, 9.54], [6.57, 2.43, 9.54], [3.69, 0.43, 10.75], [0.42, 7.8, 10.75], [6.16, 0.0, 10.77], [3.78, 6.13, 10.91], [0.33, 2.08, 10.88], [2.46, 6.27, 11.14], [1.65, 2.01, 11.14], [6.17, 4.11, 11.48], [3.68, 3.69, 11.55], [0.43, 4.52, 11.55], [5.75, 6.58, 12.77], [6.58, 1.64, 12.77], [6.17, 4.11, 12.82], [4.11, 1.69, 13.18], [0.0, 6.53, 13.18], [4.11, 0.36, 13.18], [0.0, 7.86, 13.18], [2.04, 4.11, 13.57], [1.66, 1.65, 13.6], [2.45, 6.56, 13.59], [7.85, 4.51, 14.79], [4.48, 3.71, 14.79], [2.05, 4.1, 14.93], [7.87, 2.08, 15.29], [4.46, 6.14, 15.24], [6.54, 1.94, 15.22], [5.79, 6.31, 15.19], [2.06, 8.23, 15.67], [7.8, 7.8, 15.65], [4.54, 0.43, 15.65], [1.66, 2.43, 16.84], [2.45, 5.78, 16.86], [2.11, 8.21, 17.01], [0.03, 5.77, 17.18], [4.09, 2.47, 17.2], [7.96, 4.51, 17.37], [4.37, 3.74, 17.38], [6.16, 8.22, 17.68], [5.77, 5.79, 17.56], [6.59, 2.47, 17.63], [3.78, 0.42, 18.89], [0.31, 7.83, 18.91], [6.16, 8.21, 19.07], [2.67, 3.96, 33.41], [8.03, 2.71, 33.41], [1.12, 8.07, 33.14], [3.91, 1.16, 33.14], [1.84, 6.03, 32.31], [1.88, 1.87, 32.31], [1.15, 3.91, 31.42], [7.98, 1.19, 31.41], [2.76, 8.0, 31.22], [3.85, 2.8, 31.22], [1.77, 5.92, 29.95], [1.78, 1.82, 29.95], [0.82, 3.85, 28.66], [7.92, 0.86, 28.67], [2.42, 7.95, 28.49], [3.8, 2.47, 28.49], [5.83, 1.76, 27.58], [1.72, 1.76, 27.58], [2.42, 3.84, 26.66], [7.91, 2.47, 26.66], [0.82, 7.96, 26.49], [3.81, 0.87, 26.49], [1.75, 1.84, 25.19], [1.78, 5.89, 25.2], [2.78, 3.89, 23.88], [7.98, 2.81, 23.85], [1.23, 8.02, 23.73], [3.86, 1.29, 23.72], [1.92, 5.97, 22.83], [1.84, 1.95, 22.81], [1.07, 4.01, 21.94], [8.13, 1.04, 21.99], [2.5, 8.11, 21.58], [3.95, 2.65, 21.53], [2.21, 5.73, 20.24], [1.53, 2.19, 20.21], [6.78, 8.07, 33.41], [3.92, 6.82, 33.41], [5.23, 3.95, 33.14], [8.03, 5.27, 33.14], [5.95, 1.92, 32.31], [5.99, 5.98, 32.31], [5.26, 8.02, 31.42], [3.87, 5.3, 31.41], [6.87, 3.89, 31.22], [7.96, 6.91, 31.22], [5.88, 1.81, 29.95], [5.89, 5.93, 29.95], [4.93, 7.96, 28.66], [3.81, 4.97, 28.67], [6.54, 3.84, 28.49], [7.91, 6.58, 28.49], [1.72, 5.87, 27.58], [5.83, 5.87, 27.58], [6.53, 7.95, 26.66], [3.8, 6.58, 26.66], [4.93, 3.85, 26.49], [7.92, 4.98, 26.49], [5.88, 5.93, 25.2], [5.91, 1.81, 25.19], [6.92, 8.01, 23.91], [3.84, 6.9, 23.94], [5.32, 3.91, 23.68], [7.99, 5.3, 23.73], [6.02, 1.87, 22.82], [5.96, 6.06, 22.83], [5.03, 8.13, 22.14], [3.98, 5.16, 22.01], [6.77, 4.01, 21.55], [8.14, 6.7, 21.69], [6.23, 1.53, 20.46], [5.79, 6.44, 20.43]], "largest_force_eV_per_A": 0.048}, "run_times": ["structure search with the learned potential PET-MAD and D3 (132 atoms): 1,094 s on 16 vCPUs (AMD EPYC).", "r²SCAN+rVV10 relaxation of a slab in our DFT code, 8 runs (60 to 132 atoms): 53 to 651 s each on 16 vCPUs (Intel Xeon).", "r²SCAN+rVV10 single point of a slab in our DFT code, 8 runs (60 to 132 atoms): 43 to 230 s each on 16 vCPUs (Intel Xeon)."]}